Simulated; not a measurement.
{"formula": "CaFe2Cl6", "space_group": "C2/m", "property": "refractive index and optical absorption", "method": {"name": "r²SCAN+U+rVV10 by independent particles, moved to HSE06's gap, without excitons, local fields, phonons or spin–orbit coupling", "program": "dft", "known_error": "We have no test on magnets, and in our tests on 54 other crystals with direct gaps over 1.2 eV, it missed the refractive index measured below the gap by 3% on average."}, "notes": ["In a magnet one shift for all transitions is crude, and those within an ion's own shell, which colour many such crystals, are missing. Local fields would lower the index and the absorption most for light polarised perpendicular to its layers. In our tests on four layered semiconductors, that index less the one within the layers was 0.2 to 0.6 too high, so a large birefringence may be half the real one, and a small one many times too small or of the wrong sign.", "The onsets share the error of HSE06's gap. In our tests on 44 magnetic insulators of 3d metals, HSE06 missed the measured gap, mostly an edge of absorption, by 0.7 eV on average, and was usually too wide.", "The remaining notes are on the crystal's structure and ground state.", "In our tests on five chlorides and bromides, the gap in r²SCAN with a U was up to 1.5 eV too narrow.", "r²SCAN+U+rVV10 can choose the wrong magnetic order, or give one to a crystal that really has none.", "With a U, an order of the d orbitals can distort a crystal far more than it really does."], "caution": "The crystal's structure or ground state is in some doubt; see the notes after the results.", "values": {"refractive_index_at_long_wavelengths": 1.81, "electronic_permittivity": 3.27, "refractive_index_at_589_nm": 1.84, "refractive_index_at_589_nm_by_polarisation": {"at 5° from c": 1.8, "nearly perpendicular to the bc plane": 1.85, "along b": 1.87}, "birefringence_at_long_wavelengths": 0.063, "birefringence_at_589_nm": 0.07, "abbe_number": 35, "onset_of_direct_absorption_at_1_per_μm_eV": 3.75, "onset_above_band_gap_eV": 0.34, "onset_of_direct_absorption_at_10_per_μm_eV": 5.34, "direct_absorption_at_589_nm_per_μm": 0, "efficiency_of_an_ideal_solar_cell_0.5_μm_thick_by_direct_absorption_percent": 0.4}, "structure": {"cell": {"a": 6.492, "b": 11.108, "c": 5.892, "beta": 90.05}, "sites": [["Ca", "2a", 0, 0, 0], ["Fe", "4g", 0, 0.3325, 0], ["Cl", "4i", 0.3575, 0, 0.7621], ["Cl", "8j", 0.1764, 0.1802, 0.2387]], "relaxed_in": "r²SCAN+U+rVV10 (U = 2.5 eV on Fe)", "starting_structure": "a calculated one, made by putting other elements into a structure from the Materials Project or the Crystallography Open Database and relaxing it with the learned potential PET-OMat"}, "ground_state": {"method": "r²SCAN+U+rVV10", "program": "dft", "energy_above_hull_meV_per_atom": 29, "magnetic_order": "antiferromagnetic", "kind_of_order_is_decided_in_this_method": false}, "notes_on_the_results": {"notes": ["Every transition is moved up by 0.58 eV, which makes the least direct gap 3.41 eV, as in HSE06. That is also its band gap.", "The transition across r²SCAN+U+rVV10's least direct gap is forbidden or nearly so: its Kane energy 2|p|²/m is under 0.01 eV. The first transition at that point whose mean Kane energy is 1 eV or more lies 2.97 eV higher.", "Direct absorption that is under 1 per μm, but can still matter in a thick piece, begins at the least direct gap of 3.41 eV.", "Some polarisation reaches 1 per μm at 3.70 eV, and each has done so by 4.72 eV. But they don't all reach it at once until 5.09 eV.", "Up to 10 eV, the mean ε₂, smoothed by 0.1 eV, has peaks of 1.5 at 6.4 eV and 4.9 at 9.5 eV.", "The remaining notes are on the crystal's structure and ground state.", "The crystal's relaxation began in space group P-31m with 9 atoms in the primitive cell, and didn't keep that symmetry.", "The magnetic order is undecided, since the lowest states are too close to rank with confidence.", "The gap depends on the order: in r²SCAN+U+rVV10 and on the same k-points, another state, with a net moment of 8.0 μB per formula unit, has a gap that is 0.08 eV narrower."]}, "run_times": {"this_property": ["HSE06 single point with band energies (18 atoms, 24 k-points, bands at 2 k-points, spin-polarised): 54 s on 16 vCPUs (Intel Xeon).", "r²SCAN+U+rVV10 single point with independent-particle optics (18 atoms, 96 k-points, 24-point k-mesh for the optics, 193 bands, k·p interpolation between the k-points, spin-polarised): 84 s on 16 vCPUs (Intel Xeon).", "r²SCAN+U+rVV10 single point with independent-particle optics (18 atoms, 96 k-points, 1 k-point for the optics, 66 empty bands, spin-polarised): 88 s on 16 vCPUs (Intel Xeon).", "Together these used 60 vCPU-minutes."]}}